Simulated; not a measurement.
{"formula": "Hf3Co2Ga4", "space_group": "P-6", "property": "magnetic moments under pressure", "method": {"name": "r²SCAN, from cells of slightly less and more volume with the shape and atoms relaxed, at 0 K", "program": "dft", "known_error": "In our tests of r²SCAN on three strongly magnetic metals, the net moment's fall with pressure was within 12% of the measured one in two of them, but three times too small in YFe₂, and in 29 crystals whose d ln m/d ln V was 1 or more, another meta-GGA found no magnetic order in half, and typically differed by a factor of two in the rest."}, "notes": ["The values leave out spin–orbit coupling."], "caution": "The crystal's structure or ground state is in some doubt; see the notes after the results.", "values": {"log_moment_slope_with_log_volume": 2.87, "hydrostatic_bulk_modulus_GPa": 148}, "structure": {"cell": {"a": 6.531, "c": 3.825}, "sites": [["Hf", "3j", 0.0158, 0.4165, 0], ["Co", "1a", 0, 0, 0], ["Co", "1d", "1/3", "2/3", 0.5], ["Ga", "1f", "2/3", "1/3", 0.5], ["Ga", "3k", 0.0128, 0.7631, 0.5]], "relaxed_in": "r²SCAN", "starting_structure": "a guess, made by putting other elements into another crystal's structure, and relaxing or resizing it with learned potentials"}, "ground_state": {"method": "r²SCAN", "program": "dft", "energy_above_hull_meV_per_atom": 0, "magnetic_order": "antiferromagnetic"}, "notes_on_the_results": {"notes": ["With 2% less and more volume (steps of 0.02 in ln V), and the shape and atoms relaxed, in the same magnetic order, the pressure changes by +3.09 and −2.84 GPa, which is a bulk modulus of 148 GPa. Each 1% of volume changes a by 0.32% and c by 0.35%.", "The integral of the spin density's size, which is 0.15 μB per atom, changes by −5.92% when squeezed and by +5.56% when stretched, so d ln m/d ln V is 2.87.", "The remaining notes are on the crystal's structure and ground state.", "Only some starts reach its moments, and DFT often gives such a metal moments that the real one lacks, so this one's may not be real."]}, "run_times": {"this_property": ["r²SCAN relaxation in a fixed cell, 7 runs (18 atoms, 448 k-points, spin-polarised): from 79 s (2 steps) to 2.4 min (4 steps) on 16 vCPUs (AMD EPYC), summing to 12 min."]}}